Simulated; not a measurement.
{"formula": "Y2Pd3Al5", "space_group": "Ibam", "property": "electric field gradients and quadrupole couplings", "method": {"name": "r²SCAN", "program": "our DFT code", "known_error": "In our tests on 74 crystals, 83 quadrupole couplings of various elements lay typically 10% from the measured ones, and within 25% four times in five, though small ones can be far off."}, "notes": ["The gradients are for atoms at rest. Vzz is the tensor's principal value of largest size. A coupling is the size of eQVzz/h, for the isotope's tabulated quadrupole moment Q (Stone, IAEA, INDC(NDS)-0833, 2021). A site's number counts its element's sites in the structure's order."], "caution": "Some of these results are doubtful; see the notes after them.", "structure": {"cell": {"a": 10.222, "b": 12.674, "c": 5.684}, "sites": [["Y", "8j", 0.2225, 0.3547, 0], ["Pd", "4a", 0, 0, 0.25], ["Pd", "8j", 0.0953, 0.6431, 0], ["Al", "4b", 0.5, 0, 0.25], ["Al", "8g", 0, 0.2091, 0.25], ["Al", "8j", 0.17, 0.0923, 0]], "relaxed_in": "r²SCAN", "starting_structure": "a calculated one from the Alexandria database"}, "values": {"sites": {"Y": {"Vzz_1e21_V_per_m2": 3.77, "asymmetry": 0.09}, "Pd1": {"Vzz_1e21_V_per_m2": 2.01, "asymmetry": 0.04, "isotope": "105Pd", "quadrupole_coupling_size_MHz": 32.1, "highest_NQR_line_MHz": 9.63}, "Pd2": {"Vzz_1e21_V_per_m2": 5.23, "asymmetry": 0.25, "isotope": "105Pd", "quadrupole_coupling_size_MHz": 83.5, "highest_NQR_line_MHz": 24.8}, "Al1": {"Vzz_1e21_V_per_m2": -2.76, "asymmetry": 0.81, "Vzz_axis": "along b", "isotope": "27Al", "quadrupole_coupling_size_MHz": 9.78, "highest_NQR_line_MHz": 2.67}, "Al2": {"Vzz_1e21_V_per_m2": 1.08, "asymmetry": 0.78, "Vzz_axis": "towards a neighbouring Al", "isotope": "27Al", "quadrupole_coupling_size_MHz": 3.82, "highest_NQR_line_MHz": 1.05}, "Al3": {"Vzz_1e21_V_per_m2": -1.99, "asymmetry": 0.52, "Vzz_axis": "towards a neighbouring Pd", "isotope": "27Al", "quadrupole_coupling_size_MHz": 7.07, "highest_NQR_line_MHz": 2.02}}}, "ground_state": {"method": "r²SCAN", "program": "our DFT code", "energy_above_hull_meV_per_atom": 42, "magnetic_order": "none"}, "notes_on_the_results": {"notes": ["By Löwdin's projections, Al1's p orbital along the axis of Vzz holds 0.88 electrons, and the two across it 0.71 each on average; Al2's p orbital along the axis of Vzz holds 0.70 electrons, and the two across it 0.82 each on average; Al3's p orbital along the axis of Vzz holds 0.84 electrons, and the two across it 0.75 each on average. These counts move charge from anions to cations, so they compare only between sites with like neighbours, and to about 0.03 electron. In our tests an imbalance of under 0.2 electron followed the gradient poorly.", "The gradient at Pd1 and Pd2 is what is left of large parts that cancel. In our repeats of gradients over 0.3 × 10²¹ V/m² that passed our other checks, our DFT code's and VASP's sizes differed by over a quarter at 3 of 36 sites of Pd and 12 of 55 of Pt.", "At Y, Pd1 and Pd2, a coarser mesh of k-points may change the gradient by up to a quarter, or by 0.04 × 10²¹ V/m² where it is small.", "Where the asymmetry is near 1, Vzz's sign and axis say little."]}, "run_times": {"this_property": ["Our DFT code, r²SCAN single point with electric field gradients, 2 runs (20 atoms): 14 s (288 k-points) and 19 s (540 k-points) on 16 vCPUs (AMD EPYC).", "Our DFT code, r²SCAN single point (20 atoms, 288 k-points): 21 s on 16 vCPUs (AMD EPYC).", "Together these used 14 vCPU-minutes."]}}